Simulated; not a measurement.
{"formula": "Fe2RhPd", "space_group": "P4/mmm", "property": "magnetocrystalline anisotropy and orbital moments", "method": {"name": "r²SCAN with spin–orbit coupling, in the projected form, by second variation, summed by tetrahedra, without the spins' canting", "program": "dft", "known_error": "On 20 ferromagnetic metals in our tests, given their measured structures and orders, it had the measured easy direction for 16 and the anisotropy constant within a factor of two for 10, but another order can reverse its sign. r²SCAN has no unique form for spins that can tilt. On 60 random magnets with small cells, in the DFT code but with smearing, older PAW data and coarser k-meshes, the spin–orbit part in its multicollinear form, which we trust less, differed from the projected form's by a median of 21%, and had the other sign for 6."}, "notes": ["The anisotropy is for 0 K, and includes the dipolar energy. We haven't tested the orbital moments against measurements.", "The remaining notes are on the crystal's structure and ground state.", "r²SCAN puts the magnetic metals Cr, Fe and Co too low in energy beside many of their compounds, so one that has been made can seem unstable, most of all where that element is among its competing phases.", "r²SCAN can give a metal moments that are too large, or that the real one lacks, and can choose the wrong order."], "caution": "Some of these results are doubtful; see the notes after them.", "structure": {"cell": {"a": 4.003, "c": 3.402}, "sites": [["Fe", "2e", 0, 0.5, 0.5], ["Rh", "1a", 0, 0, 0], ["Pd", "1c", 0.5, 0.5, 0]], "relaxed_in": "r²SCAN", "starting_structure": "a calculated one from the Alexandria database"}, "values": {"anisotropy_constant_MJ_per_m3": -0.34, "anisotropy_energy_meV_per_magnetic_atom": -0.058, "easy_plane_at_right_angles_to": "c", "direction_is_clear_of_the_k_point_error": true, "field_that_turns_it_out_of_the_plane_T": 0.51, "spin_magnetisation_T": 1.7, "orbital_moments_μB": {"spins along c": {"Fe": 0.059, "Rh": 0.067, "Pd": 0.038}, "spins along a": {"Fe": 0.064, "Rh": 0.063, "Pd": 0.037}}}, "ground_state": {"method": "r²SCAN", "program": "dft", "energy_above_hull_meV_per_atom": 67, "magnetic_order": "ferromagnetic"}, "notes_on_the_results": {"notes": ["Spin–orbit coupling is added to the collinear state by second variation. In r²SCAN the spin moments within atomic spheres are Fe 3.39, Rh 0.99, Pd 0.43 μB. The magnetic atoms are taken to be those of Fe.", "The spins lie in the plane at right angles to c. Along c they cost 0.058 meV per magnetic atom more, so K = −0.343 MJ/m³, to within about 0.038 from the k-points and how they are summed.", "In meV per magnetic atom, the energy along a less that along c is made of −0.0236 from spin–orbit coupling in second variation with smearing, −0.0130 from removing the smearing and −0.0218 from the dipolar fields between the atoms (without a sample's shape). Half the change in each element's spin–orbit energy is Fe −0.2184, Rh +0.1682, Pd +0.0198. That splits what two elements cause together equally between them, and would add up to the first part if second order were exact. The shares leave out what removing the smearing adds, so they are at best a rough guide to which element causes the anisotropy.", "Orbital moments are means over a site's atoms, projected on orthogonalised (Löwdin) atomic orbitals, in second variation, and positive where parallel to the atom's spin.", "As a magnet it has no easy axis, and so no magnetic hardness.", "The elements' parts nearly cancel, so second variation may be far off a self-consistent result.", "The dipolar part is summed over the spin density of the run without spin–orbit coupling. It leaves out each atom's field on itself, taking an atom to be all the points that lie nearest to it. With touching spheres as the atoms, it would be −0.0211 meV per magnetic atom, in place of −0.0218.", "In its projected form, r²SCAN sees the spin density only along the direction that is being tested, so a tilt of the spins away from that direction has no exchange field. Symmetry lets the spins cant when they lie along some of these directions. The projected form leaves out the energy of that canting, which can exceed the whole anisotropy, and reverse its sign.", "The finest k-mesh has 18,522 points. The directions' energies are summed on it by tetrahedra, which have no smearing but converge more slowly with the k-mesh. The density, the spin and orbital moments and the elements' shares have a Gaussian smearing of 0.1 eV. The PAW data and the cutoff, of 561 eV, are the defaults of the DFT code.", "The remaining notes are on the crystal's structure and ground state.", "The ground state leaves out spin–orbit coupling, which is strong on Rh, and can change or remove the moments, and with them the order and any gap."]}, "run_times": {"this_property": ["r²SCAN single point (4 atoms, 686 k-points, spin-polarised): 10 s on 4 vCPUs (Intel Xeon).", "NumPy and SciPy, dipolar sum over the spin density: 1 s on 4 vCPUs (Intel Xeon).", "r²SCAN single point with force-theorem magnetic anisotropy, continued from the converged state, 2 runs (4 atoms, 686 k-points, spin-polarised): 69 s (5,488-point k-mesh for the non-self-consistent bands) and 2.4 min (18,522-point k-mesh for the non-self-consistent bands) on 4 vCPUs (Intel Xeon).", "Together these used 15 vCPU-minutes."]}}